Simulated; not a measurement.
{"fragment": "Co(iPr-dad)2", "formula": "CoC16H32N4", "covered_by": "CH3*, 6 in the cell, or 4.0 a nm²", "abbreviations": {"iPr-dad": "1,4-diisopropyl-1,4-diazabutadiene, C8H16N2"}, "face": "CoSi₂(111)", "about": "Part of a network of reactions for the thermal atomic layer deposition of CoSi2 on itself. The slab was cut from the crystal at rev-vdW-DF2's lattice (a = 5.349 Å), and is 10.7 Å thick, with its lowest 50% of atoms held and Si outermost. In rev-vdW-DF2 it had the lowest surface energy of 18 endings of 9 low-index faces that aren't polar, each in its smallest cell, at chemical potentials midway between those of the film's equilibria with its two neighbouring solids. In rev-vdW-DF2's tests of this slab with Cl, CO and an adatom, a finer k-mesh than the energies' moved an energy of adsorption by up to 0.02 eV (1.6%), a wider cell (where the site was the same) by 0.01 eV (1.2%), and more held layers by 0.09 eV (7.5%), where the percentages are of those energies' mean size.", "method": "Plane-wave PAW DFT in our DFT code. rev-vdW-DF2 made the structures and vibrations, from starts that learned potentials proposed, and r²SCAN+rVV10, optB88-vdW and RPBE are single points on those structures. optB88-vdW is close kin to rev-vdW-DF2, so their agreement shows little. RPBE has no dispersion, so it binds large fragments too weakly, to the slab and to each other. A star marks what is adsorbed. Energies are electronic, with no zero-point energy unless they say so. PET-MAD ran with D3 dispersion. The slab is Co48Si96, with its lowest 72 atoms held, in a cell of 1.49 nm² by 32.5 Å, with a dipole correction. Its k-mesh is 2×2 shifted for structures and 3×3 shifted for energies, which are extrapolated from a Gaussian smearing of 0.2 eV. Each energy had a search for lower electronic states. rev-vdW-DF2's also tested for a magnet, and the other methods have spin only where it found one. In a bond or a structure the slab's atoms are marked (s) and the layer's (l), and z is from the slab's highest atom under the layer alone. Atoms count as bonded within 1.22 times the sum of their covalent radii plus 0.1 Å, and hollows of different stacking aren't told apart. Wavenumbers are with the slab held still, so by the reduced mass the stretch of a bond to one of its atoms is too low, by up to about half where that atom is much the lighter. The layer is held still too, so the stretch of a heavy atom's bond to one of its light atoms can be several times too low. The layer's copies are spectators, and whatever the equation names is added to them. Every structure has that same count, which stay whole on the slab but are arranged anew, and its energy is taken against the layer alone, as its own search arranged it, which needn't be the lowest way. What is added can squeeze the spectators into the rest of a small cell, which can cost more than on a wide face at this coverage. Only a metal atom that is added, bare or in a complex, may bond to spectators, and not if one of its ligands is their like. Any other bond to one counts as another species, and so as another step. Whether such a layer would form, or last at a process's temperature, isn't tested here.", "the_layer_alone_in_rev-vdW-DF2": {"copies_by_their_bonds": {"C to 1 Si": 6}}, "known_errors": ["Against 9 binding energies of H, O and small molecules on Ru, Rh and Ir, derived from measurements, the mean absolute error was 0.33 eV (29% of the mean size) in rev-vdW-DF2, 0.49 (43%) in r²SCAN+rVV10, 0.33 (29%) in optB88-vdW and 0.29 (25%) in RPBE. In rev-vdW-DF2, all of them were too strong. RPBE's error is mostly that of NH₃ and two alkanes, which it binds too weakly or not at all. In rev-vdW-DF2, 7 differences between them of over 0.2 eV (0.61 on average) were 25% off, and 100% had the right sign. So rev-vdW-DF2 missed our pass mark (0.2 eV and 25%, with differences under 50% off and 85% right in sign). Trends between faces are barely tested. No measured case had a halogen, a precursor or a large ligand, or was on Mo or a compound.", "In all 26 whole reactions that were checked against tabulated enthalpies (of metal halides, carbonyls and RuO₄), all four methods put the way from the gaseous precursor to the film too far uphill, by a mean 1.6 to 1.9 eV a molecule (47% to 57% of the mean size). Their spread doesn't show this error, and how it's shared among the steps is unknown.", "That check is of clean faces. Among spectators only two values were checked, water's binding among O on Ru and CO's barrier to burning among O on Rh (with 0.44 of a layer, against the measured 0.5), and the mean absolute error was 0.18 eV (20% of the mean size) in rev-vdW-DF2, 0.33 (37%) in r²SCAN+rVV10, 0.18 (21%) in optB88-vdW and 0.27 (30%) in RPBE. These are too few for a pass.", "A lower arrangement may exist. A fragment that is no step's reactant has seldom had such a start.", "Of 161 random states and tops on covered faces, a search twice as long from another seed found one lower by over 0.1 eV for 29 (18%), by 1.12 eV at most, and only a higher one for 25. It found one for 1 of the 2 that had none.", "In 14 random cases with no spin in the narrower cells, VASP's r²SCAN+rVV10 gave the saddles' heights over their two ends within 0.008 eV of this program's on average (1.0% of their mean size), and 0.04 eV at worst."], "search": "The learned potential PET-MAD relaxed 56 starts, and then 64 changes to the lowest. The starts brought the free molecule down onto the layer or into a hole in it, or took its poses from the clean face, so a lower form may lie behind a barrier. Another learned potential relaxed the lowest again. DFT relaxed 5 of the proposed structures. The given state is from one that was taken from the path of a step.", "reaction": "Co(iPr-dad)2(g) → Co(iPr-dad)2*", "its_energy_eV": {"covered": {"rev-vdW-DF2": -1.16, "r²SCAN+rVV10": -1.56, "optB88-vdW": -1.3, "RPBE": 1.69, "range": "3.25 eV, 228% of their mean size (0.40 eV without RPBE)", "signs": "differ, but only by RPBE's"}, "clean": {"rev-vdW-DF2": -1.5, "r²SCAN+rVV10": -1.44, "optB88-vdW": -1.7, "RPBE": 0.4}}, "rise_from_the_clean_face_eV": {"rev-vdW-DF2": 0.34, "r²SCAN+rVV10": -0.12, "optB88-vdW": 0.41, "RPBE": 1.28, "range": "1.40 eV, 260% of their mean size (0.53 eV without RPBE)", "signs": "differ"}, "in_rev-vdW-DF2": {"bonded": "C to 1 Si", "bonded_on_the_clean_face": "no bond to the slab", "bonds_to_the_slab_Å": {"C41–Si(s)": [2.11]}, "own_bonds_Å": {"C2–C6": 1.53, "C6–C8": 1.53, "Co1–N12": 1.86, "C6–N12": 1.47, "N12–C13": 1.34, "C13–C15": 1.4, "Co1–N17": 1.85, "C15–N17": 1.34, "N17–C18": 1.47, "C18–C20": 1.53, "C18–C24": 1.53, "C28–C32": 1.52, "C32–C34": 1.53, "Co1–N38": 1.93, "C32–N38": 1.48, "N38–C39": 1.3, "C39–C41": 1.45, "Co1–N43": 1.82, "C41–N43": 1.42, "N43–C44": 1.46, "C44–C46": 1.53, "C44–C50": 1.52}, "bader_charge_e": -0.18, "bader_charges_e": {"Co1": 1.02, "C2": 0.02, "C6": 0.34, "C8": 0.02, "N12": -1.05, "C13": 0.45, "C15": 0.44, "N17": -1.05, "C18": 0.35, "C20": 0.03, "C24": 0.03, "C28": 0.03, "C32": 0.33, "C34": 0.02, "N38": -1.1, "C39": 0.55, "C41": -0.05, "N43": -0.98, "C44": 0.34, "C46": 0.02, "C50": 0.02}, "work_function_eV": {"the_layer_alone": 4.39, "with_it": 3.51}, "moment_of_the_cell_μB": 0.62, "wavenumbers_cm-1": "33 40 47 55 58 61 76 83 84 90 97 103 116 129 135 149 151 153 174 200 214 218 228 231 234 240 245 260 264 266 268 276 296 309 338 370 378 409 413 427 439 453 479 481 504 509 530 558 576 601 630 677 690 725 810 812 824 832 854 856 870 899 901 904 905 917 919 926 930 938 951 992 1027 1035 1064 1081 1093 1094 1100 1110 1111 1121 1131 1144 1152 1154 1155 1161 1210 1251 1264 1282 1293 1297 1297 1302 1322 1323 1335 1339 1340 1343 1350 1357 1359 1363 1368 1379 1416 1420 1422 1423 1426 1428 1432 1432 1435 1437 1441 1444 1446 1447 1449 1457 1460 1466 1530 2800 2878 2909 2922 2931 2936 2940 2942 2944 2945 2947 2952 2953 2991 2994 3005 3007 3008 3010 3010 3014 3017 3022 3022 3023 3024 3028 3029 3036 3039 3077 3097", "to_the_nearest_spectators_Å": ["H42–H(l) 2.00", "H42–H(l) 2.04", "H53–H(l) 2.31"], "structure_Å": "Co1 0.00 0.00 4.07; C2 -2.66 3.15 3.74; H3 -3.00 3.74 2.88; H4 -2.67 3.80 4.62; H5 -3.39 2.34 3.90; C6 -1.26 2.61 3.44; H7 -1.29 2.06 2.48; C8 -0.26 3.75 3.32; H9 -0.21 4.34 4.25; H10 -0.55 4.41 2.49; H11 0.75 3.36 3.10; N12 -0.81 1.63 4.45; C13 -0.80 1.97 5.74; H14 -1.13 2.95 6.10; C15 -0.34 0.96 6.58; H16 -0.30 1.03 7.67; N17 0.06 -0.14 5.92; C18 0.45 -1.34 6.67; H19 0.73 -2.09 5.91; C20 1.65 -1.08 7.58; H21 2.48 -0.62 7.03; H22 2.01 -2.03 8.02; H23 1.38 -0.41 8.41; C24 -0.73 -1.90 7.49; H25 -0.45 -2.87 7.94; H26 -0.99 -1.21 8.31; H27 -1.61 -2.05 6.87; C28 -3.16 -0.82 4.35; H29 -2.67 -0.66 5.32; H30 -3.18 0.15 3.83; H31 -4.20 -1.14 4.53; C32 -2.42 -1.86 3.53; H33 -2.91 -1.93 2.53; C34 -2.46 -3.24 4.19; H35 -2.00 -4.01 3.54; H36 -1.91 -3.24 5.14; H37 -3.50 -3.55 4.38; N38 -1.02 -1.43 3.28; C39 -0.32 -2.14 2.45; H40 -0.73 -3.02 1.94; C41 1.01 -1.67 2.13; H42 1.79 -2.45 2.14; N43 1.32 -0.54 2.94; C44 2.74 -0.20 3.03; H45 3.21 -0.45 2.05; C46 3.44 -1.03 4.11; H47 4.53 -0.89 4.06; H48 3.23 -2.10 4.01; H49 3.10 -0.69 5.10; C50 2.92 1.29 3.29; H51 2.42 1.57 4.23; H52 3.99 1.54 3.37; H53 2.49 1.88 2.47; Si(s) 0.98 -1.47 0.03; H(l) 3.38 -3.66 2.30; H(l) 1.37 -4.45 2.27; H(l) 3.29 4.03 2.25"}, "notes": ["Co(iPr-dad)2* is bound differently on the clean face (no bond to the slab), so the two faces' values are of unlike states."], "doubts": ["Some of these results are doubtful; see the notes after them."], "notes_on_the_results": {"doubts": ["Co(iPr-dad)2*, with the layer, moves an atom of the slab by about 0.82 Å, so it doesn't simply lie on the face as that was cut."]}, "run_times": ["a search for a fragment's layers with the learned potential PET-MAD (224 atoms): 6,232 s on 16 vCPUs (AMD EPYC).", "anneals by molecular dynamics, and relaxations with a learned potential, and not DFT (168 atoms): 100 s on one shared H100.", "relaxations with a learned potential, and not DFT, 2 runs (168 to 221 atoms): 1 to 2 s each on one shared H100.", "rev-vdW-DF2 relaxation of a slab in our DFT code, 10 runs (168 to 221 atoms): 196 to 2,551 s each on 16 vCPUs (AMD EPYC, AMD EPYC 9755, Intel Xeon).", "rev-vdW-DF2 single point on a slab in our DFT code, with a search for lower electronic states, 3 runs (168 atoms): 81 to 915 s each on 16 vCPUs (AMD EPYC, Intel Xeon).", "a search for a fragment's poses with the learned potential PET-MAD (197 atoms): 2,518 s on 16 vCPUs (AMD EPYC).", "a search for a fragment's poses among spectators with the learned potential PET-MAD (221 atoms): 2,044 s on 16 vCPUs (AMD EPYC).", "r²SCAN+rVV10 single point on a slab in our DFT code, with a search for lower electronic states (168 atoms): 334 s on 16 vCPUs (AMD EPYC).", "optB88-vdW single point on a slab in our DFT code, with a search for lower electronic states (168 atoms): 110 s on 16 vCPUs (AMD EPYC).", "RPBE single point on a slab in our DFT code, with a search for lower electronic states (168 atoms): 176 s on 16 vCPUs (Intel Xeon).", "rev-vdW-DF2 single point on a slab in our DFT code, with a search for lower electronic states (221 atoms): 1,119 s on 32 vCPUs (AMD EPYC 9755).", "rev-vdW-DF2 force constants of an adsorbate by finite differences in our DFT code, 9 runs (221 atoms): 2,253 to 5,301 s each on 16 vCPUs (AMD EPYC, AMD EPYC 9755, Intel Xeon, Intel Xeon 6975P-C, Intel Xeon Platinum 8488C).", "r²SCAN+rVV10 single point on a slab in our DFT code, with a search for lower electronic states (221 atoms): 1,995 s on 32 vCPUs (AMD EPYC 9755).", "optB88-vdW single point on a slab in our DFT code, with a search for lower electronic states (221 atoms): 1,466 s on 32 vCPUs (AMD EPYC 9755).", "RPBE single point on a slab in our DFT code, with a search for lower electronic states (221 atoms): 936 s on 32 vCPUs (AMD EPYC 9755)."]}